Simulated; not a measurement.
{"title": "SiH₂Cl₂(g) → SiH₂Cl* + Cl*, at two neighbouring top atoms (bare Si and bare Si) on otherwise H-covered 4H-SiC(0001)", "sort": "dissociative adsorption", "process": "epitaxy on 4H-SiC from the vapour, or its doping, pretreatment or contamination", "equation": "SiH₂Cl₂(g) → SiH₂Cl* + Cl*", "surface": "H-covered 4H-SiC(0001): the face that ends in Si. Each dangling bond bears H, except at the reacting site. The site is two neighbouring top atoms (Si and Si), which are bare. What it costs to uncover a site isn't counted. In the equation, * marks a group on the surface.", "molecules": ["dichlorosilane"], "series": [{"series": "dissociative adsorption, as the reaction changes (crystal: 4H-SiC; face: (0001); cover of the other sites: H; at two neighbouring top atoms (bare Si and bare Si))", "what_changes": "the reaction", "here": "SiH₂Cl₂(g) → SiH₂Cl* + Cl*"}, {"series": "dissociative adsorption, as the face changes (reaction: SiH₂Cl₂(g) → SiH₂Cl* + Cl*; crystal: 4H-SiC; cover of the other sites: H)", "what_changes": "the face", "here": "(0001), at two neighbouring top atoms (bare Si and bare Si)"}], "method": {"slab": "The slab has 8 atomic layers, and was built at the bulk's r²SCAN+rVV10 lattice constants. Its lowest two layers are held, as is the underside's ending of H. The top's reconstruction and cover were chosen, and weren't tested against others. For this record DFT relaxed all but the 36 held atoms of the slab's 118 (Si₄₈C₄₈H₂₂), in a periodic cell of 10.65 by 10.65 Å at 120° (0.98 nm²) that is 27.5 Å high.", "dft": "Plane-wave PAW DFT in our DFT code, with a cutoff of 510 eV (around which the plane waves fade out), a 2×2 mesh of k-points shifted from Γ by 0.5 and 0.5 of a step, Gaussian smearing of 0.02 eV and a dipole correction. Each gas is one molecule in a box, at the same cutoff. Structures were converged on r²SCAN+rVV10's own forces, to 0.03 eV/Å unless a doubt says otherwise, by our optimiser, in which a learned potential only chooses the next point. Each energy is then a single point with a search for lower electronic states, magnetic ones included. The values in HSE06-D3(BJ), rev-vdW-DF2 and RPBE are such single points on r²SCAN+rVV10's structures, and not those methods' own minima or saddles. RPBE has no dispersion term, so can put a state that dispersion binds, as it does a large adsorbed molecule, far too high.", "search": "Paths were searched with the potential PET-MAD (PET-MAD-S 1.6, learned from r²SCAN without spin), with D3(BJ) added. From 2 choices of reacting atoms it relaxed 99 poses with the bonds half made, tried to climb from 7 of them to saddles, and drove the bonds from 10 other starts, and found 12 paths, repeats included. 2 of the lowest paths were then tried in DFT. The record gives one that runs downhill from the gas if there is one, and otherwise the lowest, preferring those without side reactions. Each saddle has a negative curvature in DFT, and was followed down on both sides. A lower path, or another reaction altogether, may exist. Any barrier between the gas and the path's start wasn't searched for in DFT.", "zero_point_terms": "They are harmonic, from the vibrations of 17 atoms at and around the reacting bonds, with all the others held. Each is for r²SCAN+rVV10's own states, and needn't suit a method whose value is between others.", "warnings": "The optimiser's points go through the program's interface for dynamics, which can warn of a trajectory's energy whenever the search jumps to an unrelated structure. A real change of electronic state at a given structure shows against its single point, and is then listed as a doubt."}, "known_errors": ["This sort of step missed our check against measurements. Against 3 measured activation energies of hydrides' and HCl's sticking on Si(001) and Ge(001), with zero-point terms added and the lowest of our mechanisms for each, r²SCAN+rVV10 was off by 0.33 eV on average (98% of their mean size), and too low in each. On the same structures the error was 0.26 eV (77%) in HSE06-D3(BJ), 0.21 eV (62%) in rev-vdW-DF2, 0.19 eV (57%) in RPBE. An apparent activation energy of sticking is only a rough measure of the saddle's energy from the gas.", "In 94 random steps of this kind, a second search with two to four times the tries found a path more than 0.1 eV lower, or one with no barrier, in 6, where barriers averaged 1.0 eV. Six slower ones hadn't ended, and neither search can find a mechanism that wasn't among its routes.", "On our structures, mostly of non-metals, VASP's single points repeated 133 of r²SCAN+rVV10's barriers to 0.008 eV on average (1% of their mean size), and 159 reaction energies to 0.012 eV (1%). A finer k-mesh moved such values by under 0.01 eV on average (under 1%), and by 0.17 eV at most.", "Energies are electronic ones, extrapolated to no smearing, with no zero-point, thermal or entropy terms and no spin–orbit coupling. They hold for this slab and coverage, and the slab's size wasn't varied for this case."], "doubts": ["Some of these results are doubtful; see the notes after them."], "reacting_bonds": {"site_and_mechanism": "SiH₂Cl goes to a surface Si atom and Cl to the other", "bonds_to_form": ["Si119–Si1", "Cl120–Si5"], "bonds_to_break": ["Si119–Cl120"]}, "outcome": "One saddle was found on the path.", "values": [{"quantity": "barrier", "definition": "The energy of the saddle less that of the path's start.", "eV": {"r²SCAN+rVV10": 0.14, "HSE06-D3(BJ)": 0.09, "rev-vdW-DF2": -0.09, "RPBE": 0.18}, "agreement": "The slab's 3 methods with dispersion disagree on the sign, and span 0.23 eV, or 164% of r²SCAN+rVV10's value.", "zero_point_term_to_add_eV": {"r²SCAN+rVV10": -0.03}}, {"quantity": "saddle's energy from the gas", "definition": "The energy of the saddle less that of the reactants apart. It's negative where the saddle lies below the gas's level.", "eV": {"r²SCAN+rVV10": -0.15, "HSE06-D3(BJ)": -0.36, "rev-vdW-DF2": -0.4, "RPBE": 0.36}, "agreement": "The slab's 3 methods with dispersion agree on the sign, and span 0.25 eV, or 167% of r²SCAN+rVV10's value. RPBE, without dispersion, has the opposite sign to r²SCAN+rVV10.", "zero_point_term_to_add_eV": {"r²SCAN+rVV10": -0.02}}, {"quantity": "reverse barrier", "definition": "The energy of the saddle less that of the path's end.", "eV": {"r²SCAN+rVV10": 2.88, "HSE06-D3(BJ)": 3.12, "rev-vdW-DF2": 2.64, "RPBE": 2.35}, "agreement": "The slab's 3 methods with dispersion span 0.48 eV, or 17% of r²SCAN+rVV10's value.", "zero_point_term_to_add_eV": {"r²SCAN+rVV10": -0.06}}, {"quantity": "largest rise", "definition": "Each method's own largest rise from one state to a later one, between the reactants and the products, among the states that it calculated. In r²SCAN+rVV10 it's from the path's start to the saddle.", "eV": {"r²SCAN+rVV10": 0.14, "HSE06-D3(BJ)": 0.09, "rev-vdW-DF2": 0.0, "RPBE": 0.36}, "agreement": "The slab's 3 methods with dispersion span 0.14 eV, or 100% of r²SCAN+rVV10's value.", "zero_point_term_to_add_eV": {"r²SCAN+rVV10": -0.03}}, {"quantity": "adsorption energy", "definition": "The energy of the path's start less that of the reactants apart. It's negative where the gas binds, before it reacts. Only places near the reacting sites were searched.", "eV": {"r²SCAN+rVV10": -0.28, "HSE06-D3(BJ)": -0.45, "rev-vdW-DF2": -0.31, "RPBE": 0.17}, "agreement": "The slab's 3 methods with dispersion agree on the sign, and span 0.17 eV, or 61% of r²SCAN+rVV10's value. RPBE, without dispersion, has the opposite sign to r²SCAN+rVV10.", "zero_point_term_to_add_eV": {"r²SCAN+rVV10": 0.01}}, {"quantity": "reaction energy", "definition": "The energy of the path's end less that of the reactants apart. It's negative where the step releases energy. The product is the minimum in which this path ends, and may not be the lowest.", "eV": {"r²SCAN+rVV10": -3.02, "HSE06-D3(BJ)": -3.48, "rev-vdW-DF2": -3.04, "RPBE": -1.99}, "agreement": "The slab's 3 methods with dispersion agree on the sign, and span 0.46 eV, or 15% of r²SCAN+rVV10's value. RPBE, without dispersion, has the same sign as r²SCAN+rVV10.", "zero_point_term_to_add_eV": {"r²SCAN+rVV10": 0.05}}], "rate_constants": {"about": "log₁₀ of rates in s⁻¹ over one saddle at one site, by harmonic transition-state theory. Each takes its method's energies, and r²SCAN+rVV10's quantum vibrations of the atoms that the zero-point terms cover, with those under 50 cm⁻¹ raised to that. The spread is that of the methods with dispersion. It isn't the whole error, since tunnelling, other paths, anharmonic motion and the other atoms' entropy are left out. None is given where a barrier is too low for the theory, or from a molecule that the method binds by under 3kT. They haven't been checked against measurements, and aren't rates of growth or etching.", "tables": [{"of": "From the gas over the saddle. It's for a free site and an ideal gas at 1 Torr, and holds while adsorbed molecules mostly desorb again. None is given where they would mostly fill the site.", "rates": [{"celsius": 1100, "log10_per_second": {"r²SCAN+rVV10": 2.4, "HSE06-D3(BJ)": 3.2, "rev-vdW-DF2": 3.3, "RPBE": 0.5}, "spread_in_decades": 0.9}, {"celsius": 1350, "log10_per_second": {"r²SCAN+rVV10": 2.5, "HSE06-D3(BJ)": 3.1, "rev-vdW-DF2": 3.2, "RPBE": 0.9}, "spread_in_decades": 0.7}, {"celsius": 1600, "log10_per_second": {"r²SCAN+rVV10": 2.5, "HSE06-D3(BJ)": 3.1, "rev-vdW-DF2": 3.2, "RPBE": 1.2}, "spread_in_decades": 0.7}]}, {"of": "From the path's start over the saddle. The molecule can desorb instead, so this doesn't rank gases by how readily they react.", "rates": [{"celsius": 1100, "log10_per_second": {"r²SCAN+rVV10": null, "HSE06-D3(BJ)": 11.8, "rev-vdW-DF2": null, "RPBE": null}}, {"celsius": 1350, "log10_per_second": {"r²SCAN+rVV10": null, "HSE06-D3(BJ)": 11.8, "rev-vdW-DF2": null, "RPBE": null}}]}, {"of": "Backwards from the path's end over the saddle.", "rates": [{"celsius": 1100, "log10_per_second": {"r²SCAN+rVV10": 3.5, "HSE06-D3(BJ)": 2.6, "rev-vdW-DF2": 4.4, "RPBE": 5.4}, "spread_in_decades": 1.8}, {"celsius": 1350, "log10_per_second": {"r²SCAN+rVV10": 5.1, "HSE06-D3(BJ)": 4.4, "rev-vdW-DF2": 5.9, "RPBE": 6.8}, "spread_in_decades": 1.5}, {"celsius": 1600, "log10_per_second": {"r²SCAN+rVV10": 6.3, "HSE06-D3(BJ)": 5.7, "rev-vdW-DF2": 7.0, "RPBE": 7.7}, "spread_in_decades": 1.3}]}]}, "notes": ["In the potential, 10 of the 12 paths that were found reached the product with no saddle."], "states": {"about": "All of these are r²SCAN+rVV10's, unless a key names another method. An atom's number is its place in the cell, and a bonded neighbour is any atom within about 1.3 times the sum of the covalent radii, which at a saddle can be a mere contact. Energies count from the surface before the step, with any arriving gas far away. An imaginary wavenumber is from DFT's curvature along a direction that the optimiser's model gave, so its size is a lower limit. Stiff vibrations are the harmonic ones above 1300 cm⁻¹, of the atoms around the reacting bonds alone. Atoms' moments are Hirshfeld's. A slab's gap and edges are those of the whole thin slab at its k-points, surface states and underside included, so they aren't the material's own. Those points omit Γ, so they can overstate even the slab's gap, and serve only to compare states. Where a molecule has no bound empty level, its LUMO is a state of its box. The dipole is the whole cell's, and is positive where its positive end is on top.", "in_order": [{"state": "the surface before the step", "is": "a minimum", "bonded_neighbours_Å": {"Si1": "C23 1.88, C15 1.88, C13 1.88", "Si5": "C19 1.88, C15 1.88, C18 1.88"}, "bader_charges_e": {"Si1": 2.16, "Si5": 2.16}, "moments_muB": {"cell": -2.0, "Si1": -0.61, "Si5": -0.61, "C15": -0.11}, "gap_eV": {"r²SCAN+rVV10": 1.67, "HSE06-D3(BJ)": 2.09}, "band_edges_from_the_vacuum_eV": {"r²SCAN+rVV10": {"highest_filled": -5.28, "lowest_empty": -3.61}, "HSE06-D3(BJ)": {"highest_filled": -5.52, "lowest_empty": -3.43}}, "dipole_e_Å": -1.01}, {"state": "the arriving gas", "is": "a molecule of SiH₂Cl₂", "lengths_Å": {"Si119–Cl120": 2.04}, "stiff_vibrations_per_cm": [2268, 2280], "bonded_neighbours_Å": {"Si119": "H122 1.47, H123 1.47, Cl120 2.04, Cl121 2.04", "Cl120": "Si119 2.04"}, "bader_charges_e": {"Si119": 2.91, "Cl120": -0.78}, "homo_lumo_gap_eV": {"r²SCAN+rVV10": 7.38, "HSE06-D3(BJ)": 8.03}}, {"state": "the path's start", "is": "a minimum", "energy_eV": -0.28, "lengths_Å": {"Si119–Si1": 3.77, "Cl120–Si5": 3.58, "Si119–Cl120": 2.05}, "stiff_vibrations_per_cm": [2266, 2282], "bonded_neighbours_Å": {"Si1": "C15 1.88, C23 1.88, C13 1.88", "Si5": "C19 1.88, C15 1.88, C18 1.88", "Si119": "H123 1.47, H122 1.47, Cl121 2.04, Cl120 2.05", "Cl120": "Si119 2.05"}, "bader_charges_e": {"Si1": 2.17, "Si5": 2.18, "Si119": 2.89, "Cl120": -0.79, "sum over the atoms from the gas": -0.04}, "moments_muB": {"cell": 0.0, "Si5": 0.55, "Si1": -0.52}, "gap_eV": {"r²SCAN+rVV10": 1.53, "HSE06-D3(BJ)": 1.96}, "dipole_e_Å": -1.14}, {"state": "the saddle", "is": "a saddle", "energy_eV": -0.15, "lengths_Å": {"Si119–Si1": 3.31, "Cl120–Si5": 2.88, "Si119–Cl120": 2.08}, "angles_deg": {"Cl120–Si119–Si1": 78, "Si119–Cl120–Si5": 124}, "imaginary_wavenumber_per_cm": 187, "stiff_vibrations_per_cm": [2277, 2308], "bonded_neighbours_Å": {"Si1": "C15 1.89, C23 1.90, C13 1.91", "Si5": "C15 1.84, C19 1.85, C18 1.86", "Si119": "H122 1.47, H123 1.47, Cl121 2.06, Cl120 2.08", "Cl120": "Si119 2.08"}, "bader_charges_e": {"Si1": 2.0, "Si5": 2.41, "Si119": 2.84, "Cl120": -0.78, "sum over the atoms from the gas": -0.08}, "moments_muB": {"cell": 0.0, "Si1": 0.3, "Si5": -0.3}, "gap_eV": {"r²SCAN+rVV10": 0.71, "HSE06-D3(BJ)": 0.98}, "dipole_e_Å": -1.14}, {"state": "the path's end", "is": "a minimum", "energy_eV": -3.02, "lengths_Å": {"Si119–Si1": 2.42, "Cl120–Si5": 2.07, "Si119–Cl120": 3.37}, "stiff_vibrations_per_cm": [2247, 2255], "bonded_neighbours_Å": {"Si1": "C23 1.90, C13 1.90, C15 1.90, Si119 2.42", "Si5": "C19 1.87, C18 1.87, C15 1.87, Cl120 2.07", "Si119": "H123 1.48, H122 1.48, Cl121 2.06, Si1 2.42", "Cl120": "Si5 2.07"}, "bader_charges_e": {"Si1": 2.16, "Si5": 2.92, "Si119": 2.1, "Cl120": -0.78, "sum over the atoms from the gas": -0.82}, "gap_eV": {"r²SCAN+rVV10": 3.11, "HSE06-D3(BJ)": 3.71}, "dipole_e_Å": -1.18}]}, "structures": {"about": "Positions in Å of the reacting groups and the atoms that hold them, with the vacuum along +z. The slab is periodic in its plane, so two bonded atoms may be printed a cell apart. The minima and saddles are r²SCAN+rVV10's.", "the path's start": "Si1 1.77 -0.01 15.22; Si5 1.77 3.09 15.22; C13 3.56 0.00 14.63; C15 0.88 1.54 14.64; C18 3.56 3.07 14.63; C19 0.88 4.63 14.62; C23 0.88 -1.55 14.62; Si119 1.82 -0.07 18.99; Cl120 1.73 1.94 18.61; Cl121 1.83 -0.38 21.00; H122 0.61 -0.71 18.43; H123 3.07 -0.59 18.42", "the saddle": "Si1 1.77 -0.02 15.29; Si5 1.76 3.09 15.11; C13 3.56 0.00 14.64; C15 0.89 1.53 14.65; C18 3.56 3.07 14.64; C19 0.87 4.63 14.61; C23 0.88 -1.55 14.62; Si119 1.86 0.38 18.58; Cl120 1.86 2.35 17.90; Cl121 2.01 0.47 20.63; H122 0.57 -0.23 18.26; H123 3.08 -0.27 18.08", "the path's end": "Si1 1.78 -0.01 15.32; Si5 1.78 3.09 15.22; C13 3.55 0.00 14.65; C15 0.89 1.54 14.67; C18 3.55 3.08 14.63; C19 0.89 4.61 14.63; C23 0.89 -1.54 14.64; Si119 1.96 -0.19 17.73; Cl120 1.79 3.15 17.29; Cl121 0.30 0.33 18.85; H122 2.20 -1.61 18.08; H123 3.10 0.59 18.23"}, "notes_on_the_results": {"doubts": ["The total spin changes between the reactants apart and the path's start. The crossing between the spin states wasn't calculated, and may lie higher or slow the step.", "The program warned of the electronic state or energy of the surface before the step (changed order).", "The program warned of the electronic state or energy of the path's start (changed order).", "The program warned of the electronic state or energy of the saddle (changed order)."]}, "run_times": ["relaxations with the learned potential PET-MAD and D3(BJ) (118 atoms): 30 s on 8 vCPUs (Intel Xeon).", "r²SCAN+rVV10 relaxation in our DFT code, with the learned potential PET-MAD choosing the steps, 6 runs (118 to 123 atoms): 122 to 403 s each on 16 vCPUs (AMD EPYC, Intel Xeon).", "r²SCAN+rVV10 single point in our DFT code, with a search for lower electronic states, 9 runs (118 to 123 atoms): 111 to 416 s each on 16 vCPUs (AMD EPYC, Intel Xeon, Intel Xeon Platinum 8488C).", "search for the step's paths with the learned potential PET-MAD and D3(BJ) (123 atoms): 883 s on 16 vCPUs (AMD EPYC).", "r²SCAN+rVV10 relaxation of a molecule in our DFT code, with the learned potential PET-MAD choosing the steps (5 atoms): 17 s on 8 vCPUs (AMD EPYC).", "r²SCAN+rVV10 single point of a molecule in our DFT code, with a search for lower electronic states (5 atoms): 21 s on 8 vCPUs (AMD EPYC).", "r²SCAN+rVV10 search for saddles and their ends in our DFT code, with the learned potential PET-MAD choosing the steps (123 atoms): 6,185 s on 16 vCPUs (Intel Xeon).", "rev-vdW-DF2 single point of a molecule in our DFT code, with a search for lower electronic states (5 atoms): 11 s on 8 vCPUs (AMD EPYC).", "RPBE single point of a molecule in our DFT code, with a search for lower electronic states (5 atoms): 7 s on 8 vCPUs (AMD EPYC).", "HSE06-D3(BJ) single point of a molecule in our DFT code, with a search for lower electronic states (5 atoms): 16 s on 8 vCPUs (AMD EPYC).", "rev-vdW-DF2 single point in our DFT code, with a search for lower electronic states (118 atoms): 90 s on 16 vCPUs (AMD EPYC).", "RPBE single point in our DFT code, with a search for lower electronic states (118 atoms): 86 s on 16 vCPUs (AMD EPYC).", "HSE06-D3(BJ) single point in our DFT code, with a search for lower electronic states (118 atoms): 232 s on 16 vCPUs (AMD EPYC).", "rev-vdW-DF2 single points on 3 structures in our DFT code, with a search for lower electronic states (123 atoms): 503 s on 16 vCPUs (Intel Xeon 6975P-C).", "RPBE single points on 3 structures in our DFT code, with a search for lower electronic states (123 atoms): 321 s on 16 vCPUs (Intel Xeon 6975P-C).", "HSE06-D3(BJ) single points on 3 structures in our DFT code, with a search for lower electronic states (123 atoms): 1,244 s on 16 vCPUs (AMD EPYC).", "r²SCAN+rVV10 force constants by finite differences in our DFT code, 4 runs (118 to 123 atoms): 857 to 2,269 s each on 16 vCPUs (AMD EPYC, Intel Xeon 6975P-C).", "r²SCAN+rVV10 force constants by finite differences in our DFT code (5 atoms): 58 s on 8 vCPUs (AMD EPYC)."]}